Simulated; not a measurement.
{"formula": "CuZnSb2", "space_group": "Amm2", "property": "orbital make-up of the electronic states", "method": {"name": "r²SCAN, with Löwdin's projections of the states", "program": "our DFT code", "known_error": "In our tests on 61 crystals, our DFT code and VASP agreed within 0.05 eV on a centre and 1 point on a share nine times in ten, but another choice of orbitals often changes a share by 10 to 60% of itself, and typically moves a centre by 0.1 eV, or by 0.3 for an early metal's d and 0.7 for a metal's p."}, "notes": ["Our DFT code projects the states on free atoms' orbitals, made orthogonal by Löwdin's method, and our own script averages over energy, so counts and shares are approximate.", "A shell's centre is the mean energy of the middle 80% of its filled states, over all its element's atoms, and its marks are the means around their 10% and 90% points. Its count includes its share of the bonds, so a formally empty shell has one too.", "In our tests against measurement (in arXiv:1505.05245 and arXiv:2007.11150), r²SCAN put the d states of Zn and Cd 1.6 to 3.2 eV too high.", "Energies are from the Fermi level, and states are counted down to −12 eV, or −17 for Zn 3d, Sb 5s and Sb 5p. A shell may have gaps between its marks, so its centre is a mean and needn't be a level. Weight in a distant band can pull a mark far out, and the centre too.", "Densities of states are of both spins, and are converged to about 5%, except beside narrow peaks and in dips. Those at the Fermi level are averaged over about 0.1 eV, so beside a steep edge they take in its tail.", "The rest of the states lies in shells that aren't named, such as most elements' outer s, or in no orbital, as between the atoms. Most metals' empty p shells aren't projected on, so their neighbours' counts and shares take in part of that weight.", "These states are calculated without spin–orbit coupling, which would split Sb 5p."], "values": {"filled_shells": {"Cu 3d": {"electrons_per_atom": 9.8, "centre_eV": -3.28, "lower_mark_eV": -4.1, "upper_mark_eV": -2.3}, "Zn 3d": {"electrons_per_atom": 10.0, "centre_eV": -7.79, "lower_mark_eV": -8.0, "upper_mark_eV": -7.5}, "Sb 5s": {"electrons_per_atom": 1.9, "centre_eV": -9.26, "lower_mark_eV": -11.4, "upper_mark_eV": -3.5}, "Sb 5p": {"electrons_per_atom": 3.7, "centre_eV": -3.14, "lower_mark_eV": -6.8, "upper_mark_eV": -0.7}}, "states_at_the_fermi_level_per_eV_per_atom": 0.29, "mean_states_per_eV_per_atom_in_ranges_from_the_fermi_level": {"−1.5 to 0 eV": 0.4, "−0.3 to 0 eV": 0.34, "0 to 0.3 eV": 0.27, "0 to 1.5 eV": 0.28}, "shares_at_the_fermi_level_percent": {"Sb 5p": 74, "Cu 3d": 9, "Sb 5s": 5, "Zn 3d": 1, "the rest": 10}, "states_at_the_fermi_level_per_eV_per_atom_of_its_element": {"Cu 3d": 0.11, "Zn 3d": 0.012, "Sb 5s": 0.031, "Sb 5p": 0.44}}, "structure": {"cell": {"a": 4.473, "b": 5.117, "c": 7.776}, "sites": [["Cu", "2a", 0, 0, 0], ["Zn", "2b", 0.5, 0, 0.1573], ["Sb", "2a", 0, 0, 0.3568], ["Sb", "2b", 0.5, 0, 0.8122]], "relaxed_in": "r²SCAN", "starting_structure": "a calculated one from the Alexandria database"}, "ground_state": {"method": "r²SCAN", "program": "our DFT code", "energy_above_hull_meV_per_atom": 129, "magnetic_order": "none"}, "notes_on_the_results": {"notes": ["Within 1.5 eV of the Fermi level the density of states, per eV and atom and averaged over about 0.1 eV, is highest (0.52) at −1.10 eV. Within 1.5 eV of the Fermi level it is lowest (0.25) at +0.35 eV."]}, "run_times": {"this_property": ["Our DFT code, r²SCAN single point with density of states (4 atoms, 8×8×8 k-mesh, 15×15×15 k-mesh for the density of states): 1.9 min on 4 vCPUs (Intel Xeon)."]}}